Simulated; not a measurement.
{"fragment": "Ru(C6H6)(chd)", "formula": "RuC12H14", "covered_by": "O*, 12 in the cell, or 7.5 a nm²", "abbreviations": {"chd": "1,3-cyclohexadiene, C6H8", "C6H6": "benzene, C6H6"}, "face": "Ru(0001)", "about": "Part of a network of reactions for the thermal atomic layer deposition of Ru on itself. The slab was cut from the crystal at rev-vdW-DF2's lattice (a = 2.711, c = 4.276 Å), and is 6.4 Å thick, with its lowest 50% of atoms held. In rev-vdW-DF2's tests of this slab with Cl, CO and an adatom, a finer k-mesh than the energies' moved an energy of adsorption by up to 0.01 eV (0.5%), a wider cell (where the site was the same) by 0.01 eV (0.6%), and more held layers by 0.07 eV (3.3%), where the percentages are of those energies' mean size.", "method": "Plane-wave PAW DFT in our DFT code. rev-vdW-DF2 made the structures and vibrations, from starts that learned potentials proposed, and r²SCAN+rVV10, optB88-vdW and RPBE are single points on those structures. optB88-vdW is close kin to rev-vdW-DF2, so their agreement shows little. RPBE has no dispersion, so it binds large fragments too weakly, to the slab and to each other. A star marks what is adsorbed. Energies are electronic, with no zero-point energy unless they say so. PET-MAD ran with D3 dispersion. The slab is Ru100, with its lowest 50 atoms held, in a cell of 1.59 nm² by 27.5 Å, with a dipole correction. Its k-mesh is 2×2 shifted for structures and 3×3 shifted for energies, which are extrapolated from a Gaussian smearing of 0.2 eV. Each energy had a search for lower electronic states. rev-vdW-DF2's also tested for a magnet, and the other methods have spin only where it found one. In a bond or a structure the slab's atoms are marked (s) and the layer's (l), and z is from the slab's highest atom under the layer alone. Atoms count as bonded within 1.22 times the sum of their covalent radii plus 0.1 Å, and hollows of different stacking aren't told apart. Wavenumbers are with the slab held still, so by the reduced mass the stretch of a bond to one of its atoms is too low, by up to about half where that atom is much the lighter. The layer is held still too, so the stretch of a heavy atom's bond to one of its light atoms can be several times too low. The layer's copies are spectators, and whatever the equation names is added to them. Every structure has that same count, which stay whole on the slab but are arranged anew, and its energy is taken against the layer alone, as its own search arranged it, which needn't be the lowest way. What is added can squeeze the spectators into the rest of a small cell, which can cost more than on a wide face at this coverage. Only a metal atom that is added, bare or in a complex, may bond to spectators, and not if one of its ligands is their like. Any other bond to one counts as another species, and so as another step. Whether such a layer would form, or last at a process's temperature, isn't tested here.", "the_layer_alone_in_rev-vdW-DF2": {"copies_by_their_bonds": {"O to 3 Ru": 12}}, "known_errors": ["Against 9 binding energies of H, O and small molecules on Ru, Rh and Ir, derived from measurements, the mean absolute error was 0.33 eV (29% of the mean size) in rev-vdW-DF2, 0.49 (43%) in r²SCAN+rVV10, 0.33 (29%) in optB88-vdW and 0.29 (25%) in RPBE. In rev-vdW-DF2, all of them were too strong. RPBE's error is mostly that of NH₃ and two alkanes, which it binds too weakly or not at all. In rev-vdW-DF2, 7 differences between them of over 0.2 eV (0.61 on average) were 25% off, and 100% had the right sign. So rev-vdW-DF2 missed our pass mark (0.2 eV and 25%, with differences under 50% off and 85% right in sign). Trends between faces are barely tested. No measured case had a halogen, a precursor or a large ligand, or was on Mo or a compound.", "In all 26 whole reactions that were checked against tabulated enthalpies (of metal halides, carbonyls and RuO₄), all four methods put the way from the gaseous precursor to the film too far uphill, by a mean 1.6 to 1.9 eV a molecule (47% to 57% of the mean size). Their spread doesn't show this error, and how it's shared among the steps is unknown.", "That check is of clean faces. Among spectators only two values were checked, water's binding among O on Ru and CO's barrier to burning among O on Rh (with 0.44 of a layer, against the measured 0.5), and the mean absolute error was 0.18 eV (20% of the mean size) in rev-vdW-DF2, 0.33 (37%) in r²SCAN+rVV10, 0.18 (21%) in optB88-vdW and 0.27 (30%) in RPBE. These are too few for a pass.", "A lower arrangement may exist. A fragment that is no step's reactant has seldom had such a start.", "Of 161 random states and tops on covered faces, a search twice as long from another seed found one lower by over 0.1 eV for 29 (18%), by 1.12 eV at most, and only a higher one for 25. It found one for 1 of the 2 that had none.", "In 14 random cases with no spin in the narrower cells, VASP's r²SCAN+rVV10 gave the saddles' heights over their two ends within 0.008 eV of this program's on average (1.0% of their mean size), and 0.04 eV at worst."], "search": "The learned potential PET-MAD relaxed 56 starts, and then 48 changes to the lowest. The starts brought the free molecule down onto the layer or into a hole in it, or took its poses from the clean face, so a lower form may lie behind a barrier. Another learned potential relaxed the lowest again. DFT relaxed 4 of the proposed structures.", "reaction": "Ru(C6H6)(chd)(g) → Ru(C6H6)(chd)*", "its_energy_eV": {"covered": {"rev-vdW-DF2": -1.42, "r²SCAN+rVV10": -1.76, "optB88-vdW": -1.38, "RPBE": 0.63, "range": "2.39 eV, 184% of their mean size (0.38 eV without RPBE)", "signs": "differ, but only by RPBE's"}, "clean": {"rev-vdW-DF2": -1.76, "r²SCAN+rVV10": -2.15, "optB88-vdW": -1.65, "RPBE": 0.2}}, "rise_from_the_clean_face_eV": {"rev-vdW-DF2": 0.34, "r²SCAN+rVV10": 0.38, "optB88-vdW": 0.27, "RPBE": 0.43, "range": "0.16 eV, 45% of their mean size (0.11 eV without RPBE)", "signs": "agree"}, "in_rev-vdW-DF2": {"bonded": "C to 1 Ru (×3)", "bonded_on_the_clean_face": "C to 1 Ru (×3)", "bonds_to_the_slab_Å": {"C18–Ru(s)": [2.32], "C22–Ru(s)": [2.27], "C26–Ru(s)": [2.31]}, "own_bonds_Å": {"Ru1–C2": 2.13, "Ru1–C4": 2.14, "C2–C4": 1.43, "Ru1–C6": 2.15, "C4–C6": 1.43, "C6–C8": 1.52, "C8–C11": 1.54, "Ru1–C14": 2.15, "C2–C14": 1.43, "C11–C14": 1.52, "Ru1–C16": 2.12, "Ru1–C18": 2.31, "C16–C18": 1.46, "Ru1–C20": 2.27, "C18–C20": 1.45, "Ru1–C22": 2.3, "C20–C22": 1.46, "Ru1–C24": 2.26, "C22–C24": 1.46, "Ru1–C26": 2.3, "C16–C26": 1.46, "C24–C26": 1.46}, "bader_charge_e": 0.25, "bader_charges_e": {"Ru1": 0.66, "C2": -0.1, "C4": -0.1, "C6": -0.11, "C8": 0.05, "C11": 0.05, "C14": -0.1, "C16": -0.1, "C18": -0.16, "C20": -0.15, "C22": -0.18, "C24": -0.15, "C26": -0.16}, "work_function_eV": {"the_layer_alone": 6.06, "with_it": 4.47}, "wavenumbers_cm-1": "26 40 50 62 67 86 97 124 139 178 217 285 291 372 377 393 426 428 439 516 525 557 564 573 608 775 783 817 827 829 847 854 868 881 889 901 909 916 928 930 942 963 988 995 1003 1056 1074 1084 1099 1115 1128 1164 1223 1240 1276 1289 1301 1314 1355 1363 1378 1379 1385 1414 1420 1441 1451 2905 2917 2961 2979 3036 3040 3064 3069 3071 3073 3079 3082 3083 3084", "to_the_nearest_spectators_Å": ["H17–O(l) 2.43", "H25–O(l) 2.44", "H21–O(l) 2.48"], "structure_Å": "Ru1 0.00 0.00 3.97; C2 -0.35 1.05 5.80; H3 -0.89 2.00 5.79; C4 -1.06 -0.19 5.82; H5 -2.15 -0.22 5.84; C6 -0.24 -1.35 5.63; H7 -0.77 -2.30 5.44; C8 1.11 -1.47 6.31; H9 0.96 -1.83 7.35; H10 1.69 -2.26 5.80; C11 1.87 -0.13 6.29; H12 2.10 0.21 7.32; H13 2.83 -0.24 5.78; C14 1.06 0.94 5.58; H15 1.60 1.87 5.37; C16 -1.28 0.77 2.48; H17 -2.20 1.35 2.65; C18 -1.37 -0.66 2.23; H19 -2.29 -1.18 2.50; C20 -0.13 -1.41 2.21; H21 -0.16 -2.49 2.38; C22 1.18 -0.76 2.14; H23 2.07 -1.32 2.42; C24 1.19 0.70 2.19; H25 2.14 1.21 2.35; C26 -0.03 1.48 2.22; H27 0.03 2.54 2.47; Ru(s) -1.28 -0.84 -0.08; Ru(s) 1.41 -0.84 -0.11; Ru(s) 0.06 1.50 -0.09; O(l) -3.93 2.25 1.22; O(l) 4.03 2.26 1.22; O(l) 0.09 -4.66 1.21"}, "run_times": ["a search for a fragment's layers with the learned potential PET-MAD (137 atoms): 3,325 s on 16 vCPUs (AMD EPYC).", "anneals by molecular dynamics, and relaxations with a learned potential, and not DFT (112 atoms): 113 s on one shared H100.", "relaxations with a learned potential, and not DFT, 2 runs (112 to 139 atoms): 1 to 2 s each on one shared H100.", "rev-vdW-DF2 relaxation of a slab in our DFT code, 8 runs (112 to 139 atoms): 83 to 872 s each on 16 vCPUs (AMD EPYC).", "rev-vdW-DF2 single point on a slab in our DFT code, with a search for lower electronic states, 3 runs (112 atoms): 66 to 700 s each on 16 vCPUs (AMD EPYC).", "a search for a fragment's poses with the learned potential PET-MAD (127 atoms): 364 s on 16 vCPUs (AMD EPYC).", "a search for a fragment's poses among spectators with the learned potential PET-MAD, 2 runs (139 atoms): 336 to 381 s each on 16 vCPUs (AMD EPYC, Intel Xeon).", "r²SCAN+rVV10 single point on a slab in our DFT code, with a search for lower electronic states, 2 runs (112 to 139 atoms): 411 to 670 s each on 16 vCPUs (AMD EPYC).", "optB88-vdW single point on a slab in our DFT code, with a search for lower electronic states, 2 runs (112 to 139 atoms): 93 to 277 s each on 16 vCPUs (AMD EPYC).", "RPBE single point on a slab in our DFT code, with a search for lower electronic states, 2 runs (112 to 139 atoms): 111 to 177 s each on 16 vCPUs (AMD EPYC).", "a run of our DFT code that needed more memory (139 atoms): 827 s on 16 vCPUs (AMD EPYC).", "rev-vdW-DF2 single point on a slab in our DFT code, with a search for lower electronic states (139 atoms): 480 s on 32 vCPUs (AMD EPYC).", "rev-vdW-DF2 force constants of an adsorbate by finite differences in our DFT code, 5 runs (139 atoms): 1,542 to 2,161 s each on 16 vCPUs (AMD EPYC)."]}